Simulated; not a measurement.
{"formula": "Rh2ZnGa2", "space_group": "P4/mbm", "property": "plasma frequency and Fermi velocity", "method": {"name": "r²SCAN", "program": "The DFT code and BoltzTraP2 26.3.1", "known_error": "In our tests on 28 metals, its plasma frequencies missed the measured ones by 13% in the median and were mostly too high, most of all in the magnets Fe and FeSn, at 1.7 and 2.6 times the measured."}, "notes": ["BoltzTraP2 interpolated the bands from 357 irreducible k-points. The sums over the Fermi surface are at 300 K, without spin–orbit coupling. The plasma frequency is Drude's, unscreened. All electrons are taken to have one mean free path λ, which isn't calculated. Correlations that make electrons heavier are left out."], "structure": {"cell": {"a": 6.991, "c": 2.98}, "sites": [["Rh", "4g", 0.1538, 0.6538, 0], ["Zn", "2a", 0, 0, 0], ["Ga", "4h", 0.3551, 0.8551, 0.5]], "relaxed_in": "r²SCAN", "starting_structure": "a calculated one from the Alexandria database"}, "values": {"plasma_frequency_eV": 5.44, "rms_fermi_velocity_1e5_m_per_s": 6.9, "resistivity_times_mean_free_path_1e-16_ohm_m2": 12.2, "lowest_plasma_frequency_eV": 4.43, "highest_plasma_frequency_eV": 5.87, "resistivity_times_mean_free_path_along_best_axis_1e-16_ohm_m2": 10.7, "resistivity_times_mean_free_path_along_worst_axis_1e-16_ohm_m2": 17.2}, "ground_state": {"method": "r²SCAN", "program": "dft", "energy_above_hull_meV_per_atom": 74, "magnetic_order": "none"}, "notes_on_the_results": {"notes": ["The plasma frequency is 5.87 eV in the ab plane and 4.43 along c, with a root mean square of 5.44. On their own k-mesh, these sums have 0.35 states per eV and atom at the Fermi level.", "The resistivity times λ is 10.7 × 10⁻¹⁶ Ω m² in the ab plane and 17.2 along c, with a harmonic mean of 12.2."]}, "run_times": {"this_property": ["r²SCAN single point with band energies (10 atoms, 288 k-points, bands at 66 k-points): 16 s on 4 vCPUs (AMD EPYC).", "r²SCAN single point with band energies, 4 runs (10 atoms, 288 k-points): from 10 s to 14 s (both of those: bands at 320 k-points) on 16 vCPUs (AMD EPYC), summing to 45 s.", "BoltzTraP2, band interpolation and Boltzmann transport, 3 runs (10 atoms, 5 bands): from 8 s (357 irreducible k-points) to 10 s (150 irreducible k-points) on 4 vCPUs (AMD EPYC), summing to 27 s.", "Together these used 15 vCPU-minutes."]}}